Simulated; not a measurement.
{"formula": "Mg2ScNb3N6", "space_group": "C2/m", "property": "orbital make-up of the electronic states", "method": {"name": "r²SCAN, with Löwdin's projections of the states", "program": "our DFT code", "known_error": "In our tests on 61 crystals, our DFT code and VASP agreed within 0.05 eV on a centre and 1 point on a share nine times in ten, but another choice of orbitals often changes a share by 10 to 60% of itself, and typically moves a centre by 0.1 eV, or by 0.3 for an early metal's d and 0.7 for a metal's p."}, "notes": ["Our DFT code projects the states on free atoms' orbitals, made orthogonal by Löwdin's method, and our own script averages over energy, so counts and shares are approximate.", "A shell's centre is the mean energy of the middle 80% of its filled states, over all its element's atoms, and its marks are the means around their 10% and 90% points. Its count includes its share of the bonds, so a formally empty shell has one too.", "What a shell has below the lowest energy that is counted, as in the 2s bands of N, O and F, is left out, so its count can be short.", "Energies are from the Fermi level, and states are counted down to −12 eV. A shell may have gaps between its marks, so its centre is a mean and needn't be a level. Weight in a distant band can pull a mark far out, and the centre too.", "Densities of states are of both spins, and are converged to about 5%, except beside narrow peaks and in dips. Those at the Fermi level are averaged over about 0.1 eV, so beside a steep edge they take in its tail.", "The rest of the states lies in shells that aren't named, such as most elements' outer s, or in no orbital, as between the atoms. Most metals' empty p shells aren't projected on, so their neighbours' counts and shares take in part of that weight.", "The d shell of Sc is wide enough to take in part of the neighbours' states, so its weight in the filled states and at the Fermi level can be too high."], "values": {"filled_shells": {"Sc 3d": {"electrons_per_atom": 1.6, "centre_eV": -4.09, "lower_mark_eV": -6.4, "upper_mark_eV": -0.7}, "Nb 4d": {"electrons_per_atom": 3.3, "centre_eV": -4.29, "lower_mark_eV": -6.9, "upper_mark_eV": -0.4}, "N 2p": {"electrons_per_atom": 4.3, "centre_eV": -4.69, "lower_mark_eV": -6.7, "upper_mark_eV": -2.8}}, "states_at_the_fermi_level_per_eV_per_atom": 0.36, "mean_states_per_eV_per_atom_in_ranges_from_the_fermi_level": {"−1.5 to 0 eV": 0.21, "−0.3 to 0 eV": 0.34, "0 to 0.3 eV": 0.36, "0 to 1.5 eV": 0.32}, "shares_at_the_fermi_level_percent": {"Nb 4d": 67, "N 2p": 23, "Sc 3d": 6, "the rest": 4}, "states_at_the_fermi_level_per_eV_per_atom_of_its_element": {"Sc 3d": 0.25, "Nb 4d": 0.96, "N 2p": 0.17}}, "structure": {"cell": {"a": 5.325, "b": 9.212, "c": 5.469, "beta": 108.73}, "sites": [["Mg", "4g", 0, 0.3345, 0], ["Sc", "2a", 0, 0, 0], ["Nb", "2d", 0, 0.5, 0.5], ["Nb", "4h", 0, 0.1755, 0.5], ["N", "4i", 0.2495, 0, 0.7399], ["N", "8j", 0.25, 0.3312, 0.7495]], "relaxed_in": "r²SCAN", "starting_structure": "a calculated one from the Alexandria database"}, "ground_state": {"method": "r²SCAN", "program": "our DFT code", "energy_above_hull_meV_per_atom": 95, "magnetic_order": "none"}, "notes_on_the_results": {"notes": ["Within 1.5 eV of the Fermi level the density of states, per eV and atom and averaged over about 0.1 eV, is highest (0.41) at +1.20 eV. Within 1.5 eV of the Fermi level it is lowest (0.069) at the lower end of that range."]}, "run_times": {"this_property": ["Our DFT code, r²SCAN single point with density of states (12 atoms, 448 k-points, 2,925-point k-mesh for the density of states): 34 s on 16 vCPUs (AMD EPYC)."]}}